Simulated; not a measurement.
{"formula": "Ti2Ta2Mo", "space_group": "C2/m", "property": "electric field gradients and quadrupole couplings", "method": {"name": "r²SCAN", "program": "dft", "known_error": "In our tests on 74 crystals, 83 quadrupole couplings of various elements lay typically 10% from the measured ones, and within 25% four times in five, though small ones can be far off."}, "notes": ["The gradients are for atoms at rest. Vzz is the tensor's principal value of largest size. A coupling is the size of eQVzz/h, for the isotope's tabulated quadrupole moment Q (Stone, IAEA, INDC(NDS)-0833, 2021).", "Spin–orbit coupling is left out, which can move the gradients at and beside Ta. In our tests it moved some heavy elements' by next to nothing, and Bi's in Bi₂Se₃ by over half."], "caution": "Some of these results are doubtful; see the notes after them.", "values": {"sites": {"Ti": {"Vzz_1e21_V_per_m2": -1.05, "asymmetry": 0.77, "Vzz_axis": "at 37° to its shortest bond (to Mo)", "isotope": "49Ti", "quadrupole_coupling_size_MHz": 6.26, "highest_NQR_line_MHz": 1.26}, "Ta": {"Vzz_1e21_V_per_m2": -2.62, "asymmetry": 0.78, "isotope": "181Ta", "quadrupole_coupling_size_MHz": 201, "highest_NQR_line_MHz": 40.3}, "Mo": {"Vzz_1e21_V_per_m2": 4.45, "asymmetry": 0.0, "isotope": "95Mo", "quadrupole_coupling_size_MHz": 2.37, "highest_NQR_line_MHz": 0.71}}}, "structure": {"cell": {"a": 10.294, "b": 3.211, "c": 7.251, "beta": 134.62}, "sites": [["Ti", "4i", 0.2176, 0, 0.8062], ["Ta", "4i", 0.4098, 0, 0.6211], ["Mo", "2a", 0, 0, 0]], "relaxed_in": "r²SCAN", "starting_structure": "a calculated one from the Alexandria database"}, "ground_state": {"method": "r²SCAN", "program": "dft", "energy_above_hull_meV_per_atom": 47, "magnetic_order": "none"}, "notes_on_the_results": {"notes": ["At Ta and Mo, a coarser mesh of k-points may change the gradient by up to a quarter, or by 0.04 × 10²¹ V/m² where it is small."]}, "run_times": {"this_property": ["r²SCAN single point with electric field gradients, 2 runs (5 atoms): 12 s (2,187 k-points) and 27 s (4,752 k-points) on 16 vCPUs (AMD EPYC)."]}}